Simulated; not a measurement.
{"formula": "BaAg2GeTe3S", "space_group": "P1", "property": "electronic permittivity and Born charges", "method": {"name": "HSE06 perturbation theory, with the ions held, on the structure from r²SCAN+rVV10", "program": "dft", "known_error": "In our tests of HSE06 on 19 crystals without moments, the electronic permittivity was typically 2% from the measured one, and at worst 35% too low."}, "notes": ["The indices and the reflectance, at normal incidence, hold well below the gap and above the vibrations, and the polarisability is by Clausius and Mossotti's relation. A single permittivity is a mean over directions, and the single index and the reflectance follow from the mean electronic permittivity. The principal indices are listed lowest first, and the birefringence is their spread.", "Tensors have x along a and y in the plane of a and b, and a Born tensor is that of the atom at its site's listed position, with a row for each direction of the field. An element's sites are numbered in the structure's order.", "The structure's stability wasn't tested in HSE06.", "The values leave out spin–orbit coupling.", "The remaining notes are on the crystal's structure and ground state.", "r²SCAN+rVV10 puts Cu's and Ag's filled d levels too high, so such a compound's gap is typically 0.6 to 1.1 eV too narrow, and can close."], "caution": "Some of these results are doubtful; see the notes after them.", "values": {"electronic_permittivity": 7.74, "refractive_index": 2.78, "principal_refractive_indices": [2.674, 2.761, 2.906], "birefringence": 0.232, "reflectance_below_the_gap": 0.222, "electronic_polarisability_Å3_per_formula_unit": 39.4, "electronic_permittivity_tensor": [[7.57, -0.43, 0.43], [-0.43, 7.77, -0.2], [0.43, -0.2, 7.88]], "born_charges_e": [{"site": "Ag1", "mean": 1.16, "tensor": [[1.16, -0.45, -0.09], [-0.52, 1.17, 0.02], [-0.12, -0.01, 1.16]]}, {"site": "Ag2", "mean": 1.06, "tensor": [[1.34, 0.06, 0.04], [-0.11, 0.84, -0.02], [0.11, -0.06, 1.0]]}, {"site": "Ba", "mean": 2.84, "tensor": [[2.9, -0.03, -0.15], [0.1, 2.99, 0.19], [-0.01, 0.27, 2.63]]}, {"site": "Ge", "mean": 2.62, "tensor": [[2.78, 0.04, 0.24], [0.1, 2.53, 0.01], [0.28, -0.53, 2.55]]}, {"site": "Te1", "mean": -1.74, "tensor": [[-1.63, -0.01, -0.2], [-0.19, -1.5, -0.05], [-0.18, -0.1, -2.08]]}, {"site": "Te2", "mean": -1.78, "tensor": [[-2.1, 0.13, -0.11], [0.09, -1.91, -0.22], [-0.4, 0.22, -1.33]]}, {"site": "Te3", "mean": -1.8, "tensor": [[-1.23, -0.07, 0.11], [0.29, -2.16, 0.07], [0.28, -0.03, -2.02]]}, {"site": "S", "mean": -2.36, "tensor": [[-3.21, 0.32, 0.16], [0.23, -1.95, 0.01], [0.05, 0.23, -1.91]]}]}, "structure": {"cell": {"a": 6.524, "b": 7.013, "c": 6.829, "alpha": 114.2, "beta": 114.47, "gamma": 98.97}, "sites": [["Ag", "1a", 0, 0, 0], ["Ag", "1a", 0.2542, 0.241, 0.8432], ["Ba", "1a", 0.2477, 0.6668, 0.5414], ["Ge", "1a", 0.6744, 0.2162, 0.5119], ["Te", "1a", 0.6694, 0.2011, 0.1248], ["Te", "1a", 0.7518, 0.8579, 0.4951], ["Te", "1a", 1.0478, 0.5688, 0.9251], ["S", "1a", 0.3159, 0.2054, 0.4721]], "relaxed_in": "r²SCAN+rVV10", "starting_structure": "a calculated one from the Open Quantum Materials Database"}, "ground_state": {"method": "r²SCAN+rVV10", "program": "dft", "energy_above_hull_meV_per_atom": 49, "magnetic_order": "none"}, "notes_on_the_results": {"notes": ["Where the gap without exact exchange is narrow or closed, as it is here, HSE06's electronic permittivity can be far off.", "The remaining notes are on the crystal's structure and ground state.", "The crystal's relaxation moved far from the starting structure."]}, "run_times": {"this_property": ["HSE06 single point (8 atoms, 48 k-points): 24 s on 16 vCPUs (AMD EPYC).", "HSE06 DFPT permittivity and Born charges with their ground state (8 atoms, 48 k-points, 6×6×6 k-mesh for the field's response in a reduced basis, 8×8×8 k-mesh for the sum of the electric susceptibility, 2×2×2 k-mesh for the exact exchange in that response): 31 min on 32 vCPUs (Intel Xeon).", "Together these used 17 vCPU-hours."]}}